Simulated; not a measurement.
{"formula": "Sb2S3", "space_group": "Pnma", "property": "the optical frequencies, with the atoms that move in each", "method": {"name": "lattice dynamics at Γ, starting from the crystal as relaxed in AM05", "program": "VASP 6.6.1", "run_in": "AM05", "as_run": ["VASP calculated the vibrations at Γ from displacements in AM05, for the relaxed crystal."], "in_general": "The harmonic frequencies at the zone centre of the primitive cell are calculated in the ground state's own method and magnetic order, for a metal or an insulator. They leave out the longitudinal shift, anharmonicity and the rest of the zone, so they can't show that a crystal is stable. Against 15 or more crystals' measurements, r²SCAN's and HSE06's highest frequency was typically 2 or 3% off, more if soft. Our DFT code gives the force constants, or VASP the forces on displaced atoms, from which our own scripts take them. The scripts impose the crystal's symmetry and the acoustic sum rule, and find the modes."}, "notes": ["VASP calculated the vibrations at Γ from displacements in AM05, for the relaxed crystal."], "caution": "Some of these results are doubtful; see the notes after them.", "structure": {"cell": {"a": 11.716, "b": 3.826, "c": 11.028}, "sites": [["Sb", "4c", 0.0312, 0.25, 0.1731], ["Sb", "4c", 0.3542, 0.25, 0.968], ["S", "4c", 0.0457, 0.25, 0.6257], ["S", "4c", 0.2036, 0.25, 0.3115], ["S", "4c", 0.3746, 0.25, 0.5573]], "relaxed_in": "AM05", "starting_structure": "a measured one from the Crystallography Open Database"}, "values": {"lowest_optical_vibration_at_Γ_in_cm⁻¹": 18, "highest_vibration_at_Γ_without_the_longitudinal_shift_in_cm⁻¹": 332}, "notes_on_the_results": {"notes": ["Optical vibrations at Γ in cm⁻¹, each with the element that has the largest share of its kinetic energy: 18 (78% Sb), 30 (75% Sb), 34 (74% Sb), 40 (84% Sb), 43 (97% Sb), 45 (97% Sb), 46 (86% Sb), 52 (91% Sb), 55 (91% Sb), 57 (71% Sb), 61 (89% Sb), 61 (89% Sb), 62 (76% Sb), 71 (82% Sb), 79 (62% Sb), 83 (79% Sb), 86 (62% Sb), 102 (83% Sb), 110 (80% Sb), 116 (88% Sb), 117 (74% S), 120 (83% Sb), 121 (59% S), 124 (68% S), 126 (80% S), 147 (96% S), 150 (94% S), 184 (99% S), 186 (97% S), 188 (96% S), 190 (99% S), 199 (93% S), 201 (87% S), 202 (86% S), 202 (98% S), 202 (94% S), 204 (99% S), 219 (90% S), 220 (90% S), 226 (93% S), 227 (94% S), 241 (83% S), 243 (84% S), 252 (85% S), 254 (86% S), 258 (83% S), 264 (86% S), 272 (83% S), 287 (81% S), 290 (91% S), 294 (86% S), 299 (89% S), 303 (83% S), 304 (84% S), 305 (85% S), 321 (79% S), 332 (79% S). In a polar crystal these are the transverse frequencies.", "The lowest frequency is too near zero to tell whether the crystal would distort, since for such a vibration a real one under 20 cm⁻¹ can't be told from an imaginary one.", "Each element's frequency in cm⁻¹, if one of its atoms moved in every primitive cell, all in step, with the other atoms held, as a root mean square over sites and directions: Sb 121 and S 219. That leaves out the forces between an atom and its own copies, the nearest 3.8 Å away, so an atom that moved alone could be far faster. The root mean square of all the frequencies at Γ, with the three acoustic ones as zero, is 186 cm⁻¹."], "on_the_method": {"caveats": ["The lowest frequency is too near zero to tell whether the crystal would distort, since for such a vibration a real one under 20 cm⁻¹ can't be told from an imaginary one."]}}, "run_times": {"this_calculation": ["VASP, AM05 forces in one displaced cell for Γ phonons, 40 runs (20 atoms): from 2.9 min (60 k-points) to 26 min (180 k-points) on 16 vCPUs, summing to 6.6 h."]}}